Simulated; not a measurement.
{"formula": "GeI2", "space_group": "P-3m1", "property": "relaxed structure and ground state", "method": {"name": "optB88-vdW", "program": "VASP 6.6.1", "in_general": "The crystal is relaxed with density functional theory in VASP, a plane-wave PAW code, using optB88-vdW, a nonlocal van der Waals functional, with spin. DFT starts from a learned potential's guess (PET-MAD or PET-OMat) where that lies near the starting structure, and from the starting structure too where the guess goes far. A few collinear magnetic orders are tried wherever a moment survives, and the relaxation keeps the starting symmetry unless such an order lowers it. All this is at 0 K, for perfectly ordered crystals, without zero-point energy, spin–orbit coupling or a Hubbard U. VASP gives the energies, forces and stresses, and our own optimiser moves the atoms and the cell, with the stress corrected for the finite cutoff.", "caveats": ["Spin–orbit coupling, which is left out, may narrow this gap. In our tests on 207 iodides, pooled over methods from PBE and r²SCAN to hybrids and G₀W₀, it took 0.2 eV off the gap in the median, and up to 0.5."]}, "structure": {"cell": {"a": 4.268, "c": 6.916}, "sites": [["Ge", "1a", 0, 0, 0], ["I", "2d", "1/3", "2/3", 0.2565]], "relaxed_in": "optB88-vdW", "starting_structure": "a calculated one from the Materials Cloud three-dimensional crystals database, as copied in the data set Massive Atomic Diversity", "before_relaxation": {"space_group": "P-3m1", "cell": {"a": 4.191, "c": 6.873}, "sites": [["Ge", "1a", 0, 0, 0], ["I", "2d", "1/3", "2/3", 0.252]]}}, "values": {"volume_Å3_per_atom": 36.36, "density_g_per_cm3": 4.97, "formation_energy_eV_per_atom": -0.358, "band_gap_eV": 1.94, "least_direct_gap_eV": 1.96, "magnetic_order": "none"}, "notes_on_the_results": {"notes": ["Relaxed GeI₂: space group P-3m1, 3 atoms in the primitive cell, 36.36 Å³ per atom, 4.97 g/cm³", "Neighbours: Ge has 6 I at 3.04 Å [GeI₆ octahedron]. I has 3 Ge at 3.04 Å.", "The strongest bonds, judged by their lengths, form layers, and the shortest contact between those is I–I at 4.17 Å.", "Formation energy: −0.358 eV per atom, from Ge (space group Fd-3m) and solid I₂ (space group Cmce).", "Magnetism: no moments survive from a start with parallel spins.", "Band gap (optB88-vdW): 1.94 eV, indirect, from a point near k = (0.14, 0, 0.31) to A. At their nearest, the two edges' k-points lie 0.30 Å⁻¹ apart. The least direct gap is 1.96 eV, at A. Spin–orbit coupling, which is left out, may narrow this gap. In our tests on 207 iodides, pooled over methods from PBE and r²SCAN to hybrids and G₀W₀, it took 0.2 eV off the gap in the median, and up to 0.5. Here k is in the reciprocal axes of the conventional cell."]}, "run_times": {"this_calculation": ["VASP, optB88-vdW single point (3 atoms, 75 k-points, spin-polarised, light settings): 16 s on 16 vCPUs (Intel Xeon).", "The learned potential PET-OMat, finite-difference Hessian to precondition DFT's relaxation, 2 runs (3 atoms): 8 to 10 s each on 4 vCPUs (AMD EPYC).", "VASP, optB88-vdW relaxation, 2 runs (3 atoms): 54 s (75 k-points, 5 steps) and 71 s (240 k-points, 3 steps) on 16 vCPUs.", "VASP, optB88-vdW single point with band energies, 5 runs (3 atoms, 108 k-points): from 21 s (bands at 15 k-points) to 46 s (bands at 146 k-points) on 16 vCPUs (Intel Xeon), summing to 2.6 min.", "Together these used 80 vCPU-minutes."]}}